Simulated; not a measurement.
{"property": "hyperfine couplings of a paramagnetic defect, as ESR and ENDOR would see them", "host": "wurtzite ZnO", "formula": "ZnO", "defect": "Ag on a site of Zn next to Al on a site of Zn", "symbol": "Ag_Zn–Al_Zn", "charge": 1, "spin_S": "1/2", "method": "Every coupling is calculated by DFT, and not measured, in the plane-wave PAW program VASP 6.6.1 (a patched build), with the tensors as in Szász, Hornos, Marsman and Gali (Phys. Rev. B 88, 075202). Each is under its method's name: the screened hybrid HSE06; DD-PBE0, an unscreened hybrid with a share of 1/ε∞ = 0.229 of exact exchange (with ε∞ from r²SCAN in our DFT code); the meta-GGA r²SCAN; or the GGA PBEsol. With less exact exchange a trapped carrier tends to spread further. The cell has 140 sites, on r²SCAN's lattice from our DFT code, with the Γ point alone, a cutoff of 400 eV and the PAW files Ag_sv_GW, Al_GW, O and Zn_GW. The starting structure and the spin came from an earlier search over sites, shapes and spins, in r²SCAN and HSE06 in our DFT code. HSE06 relaxed it at that spin, aiming at forces under 0.05 eV/Å. Each method was then made self-consistent at that one structure and spin, from HSE06's orbitals. To show the one k-point's error, which is probably smaller in the hybrids, PBEsol was also run on a 2×2×2 Monkhorst–Pack mesh. The contact term includes VASP's perturbative term for the core's polarisation at Ag and O, which VASP finds with a GGA's potential in every method. It leaves out the frozen core's polarisation at Al and Zn. The calculation is scalar-relativistic, with no spin–orbit coupling, and so has no g shift and no orbital term. It has no vibrations either. Nuclear spins, moments and abundances are from EasySpin's table, after Stone (IAEA INDC(NDS)-0658 and 0650). For Zn the quadrupole moment is from Stone's later table (INDC(NDS)-0833).", "lab_check": "For transition-metal guests' own nuclei, the method missed its check against 28 measured couplings: HSE06's median error in a coupling's size was 39%, with 8 within 30%. DD-PBE0's was 39%, r²SCAN's 51% and PBEsol's 48%. Even the 16 d³ and d⁵ ions of V to Fe, which have little orbital moment, were all too small in size in HSE06, by 30 to 57%. The 5 d⁷ and d⁸ ions of Co, Ni and Cu, whose orbital term is left out, were all too large, by 15 to 216%. For nuclei other than transition-metal guests' own, the method passed its check against 73 measured couplings of 45 centres: HSE06's median error in a coupling's size was 7%, with 65 within 30%. DD-PBE0's was 7%, r²SCAN's 10% and PBEsol's 19%. HSE06's median error in 16 measured quadrupole couplings' sizes was 8%, and 58 of 71 centres had the point group of their source's model. Signs weren't checked, and many of the measured values were read from abstracts or from others' tables. Another 8 measured centres have no finished calculation.", "known_error": "In tests in HSE06 on a few centres, the largest coupling of the atom with the most spin changed by up to 7% in a cell twice as large (5 centres, in SiC, AlN, Si₃N₄ and HfO₂), by up to 3% with a higher cutoff and finer grids (9 centres), and by under 1% when relaxed further (10). In the first two of those tests, weaker couplings changed by up to 11% and 6%. All of those were at the Γ point. For five more centres in smaller cells of InGaZnO₄, In₂O₃ and ZnO, three of them at a mean-value point, the higher cutoff and finer grids changed none by over 4%. In narrower gaps the spin reaches further, and the errors are larger: for Se⁺ in Si, in PBEsol, 512 sites on a mesh changed the nearest Si's coupling by about 20%, and a weaker one by over a factor of two. Each PAW file was tested on a few small radicals or free ions, against all-electron X2C in PySCF in the same functional, with the coupling's operator by our own code. Each isotope below has VASP's error in a for the worst test with s-like spin, and for the worst with pure p or d spin, whose a comes from polarisation alone, where there was such a test. Those errors are percentages of the all-electron HSE06 value, and a positive one lies on the side away from zero. With p or d spin, much of r²SCAN's and PBEsol's difference from HSE06 in a is this error in the core's treatment, so b and the atoms' spins compare the functionals more fairly. The field gradients weren't tested in that way. Quadrupole couplings of B, Zn, Ga, Ge and In may be somewhat off. Searching 61 defects again, with three times the random moves, found a lower state at 7 of their 183 stable charges (4%).", "definitions": "Couplings are for H = S·A·I, with the state's whole spin S, and include the sign of the isotope's magnetic moment. The isotropic part a is the contact term. The axial part b is half of the dipolar principal value of largest size, so an axial tensor has a + 2b along its axis and a − b across it. At g = 2, 28.0 MHz splits a line by 1 mT. Vzz is the electric field gradient's principal value of largest size, and η is |Vxx − Vyy|/|Vzz|. In the methods other than HSE06, b and Vzz are from the principal values whose axes lie nearest to HSE06's. An atom's spin is the net spin, in electrons, of all the space that is nearer to it than to any other atom, so a vacancy's is shared among its neighbours. The parts by angular momentum are those within its PAW sphere, which misses much of a diffuse orbital and can take in some of a neighbour's. Places are in Å from the defect's middle. They and the axes are in the Cartesian frame of the primitive cell below. A small v is a vacancy.", "notes": ["Spin lies in the d shell of Ag. Except in high-spin d⁵ and octahedral d³, the missing orbital term can change its couplings by up to a factor of three, or even their sign.", "The quadrupole coupling of Al may be somewhat too small, through its PAW file."], "structure_in_HSE06": {"in_words": "One Ag lies on a 4-fold site of Zn, with 4 O at 2.10 to 2.40 Å. One Al lies on a 4-fold site of Zn, with 4 O at 1.75 to 1.79 Å. Those two atoms are 3.46 Å apart.", "atoms_as_element_x_y_z_spin": ["Ag -1.73 -0.01 0.07 0.42", "Al 1.73 0.01 -0.07 0.00", "O 0.37 -0.91 -0.69 0.00", "O 3.22 -0.81 -0.63 0.00", "O 1.69 1.71 -0.63 0.00", "O 1.72 0.03 1.72 0.00", "O -3.34 -0.98 -0.86 0.14", "O -1.57 1.95 -0.71 0.27", "O -1.47 0.08 2.18 0.10"]}, "spin_on_all_atoms_by_element": {"HSE06": {"Ag": 0.42, "Al": 0.0, "O": 0.56, "Zn": 0.02}, "DD-PBE0": {"Ag": 0.42, "Al": 0.0, "O": 0.56, "Zn": 0.02}, "r²SCAN": {"Ag": 0.35, "Al": 0.0, "O": 0.59, "Zn": 0.06}, "PBEsol": {"Ag": 0.31, "Al": 0.0, "O": 0.59, "Zn": 0.09}, "PBEsol on the mesh": {"Ag": 0.33, "Al": 0.0, "O": 0.59, "Zn": 0.09}}, "isotopes": {"¹⁰⁷Ag": {"I": "1/2", "γ/2π_MHz/T": -1.731, "natural_abundance_percent": 51.839, "tests_on_radicals": {"with pure d spin": {"all_electron_a_in_HSE06_MHz": 108, "VASP's_error_percent": {"HSE06": 2}}, "with s-like spin": {"all_electron_a_in_HSE06_MHz": -1759, "VASP's_error_percent": {"HSE06": 1, "r²SCAN": 1, "PBEsol": 0}}, "VASP's_error_in_b_in_HSE06_percent": 1}}, "²⁷Al": {"I": "5/2", "γ/2π_MHz/T": 11.103, "Q_barn": 0.1466, "natural_abundance_percent": 100.0, "tests_on_radicals": {"with s-like spin": {"all_electron_a_in_HSE06_MHz": 640, "VASP's_error_percent": {"HSE06": -1, "r²SCAN": -5, "PBEsol": 0}}, "with pure p spin": {"all_electron_a_in_HSE06_MHz": -118, "VASP's_error_percent": {"HSE06": 4, "r²SCAN": 11, "PBEsol": -4}}, "VASP's_error_in_b_in_HSE06_percent": 0}}, "¹⁷O": {"I": "5/2", "γ/2π_MHz/T": -5.774, "Q_barn": -0.0256, "natural_abundance_percent": 0.038, "tests_on_radicals": {"with s-like spin": {"all_electron_a_in_HSE06_MHz": -275, "VASP's_error_percent": {"HSE06": 3, "r²SCAN": 15, "PBEsol": 6}}, "with pure p spin": {"all_electron_a_in_HSE06_MHz": -58.8, "VASP's_error_percent": {"HSE06": 5, "r²SCAN": 69, "PBEsol": 19}}, "VASP's_error_in_b_in_HSE06_percent": 2}}, "⁶⁷Zn": {"I": "5/2", "γ/2π_MHz/T": 2.669, "Q_barn": 0.122, "natural_abundance_percent": 4.1, "tests_on_radicals": {"with s-like spin": {"all_electron_a_in_HSE06_MHz": 577, "VASP's_error_percent": {"HSE06": -2, "r²SCAN": -1, "PBEsol": 0}}, "VASP's_error_in_b_in_HSE06_percent": 3}}}, "about_the_shells": "No symmetry was imposed on the runs. The approximate point group has those of the crystal's operations that keep the nearby atoms within 0.07 Å (0.2 Å in a flexible network, if its bonds match), and the main spins and their couplings within 15%, in HSE06 or on a mesh if one was run. Spins and tensors are averaged over it, since the supercell and its k-point often have less symmetry than the defect. Where they split like nuclei by more than that, the group found is too low. A shell is the nuclei of one element that lie about as far from the defect's middle and whose principal values match within about 5% of the largest, by symmetry or by chance. Its values are their mean, and its place, neighbours and axis are those of one of them. Only the defect's own atoms, those with the most spin and the most strongly coupled are given, and none that lies nearly as close to the defect's image in the next cell. The values are for one frozen structure, whose spin can be gathered on fewer atoms than ESR finds. A real centre that hops or tunnels between like distortions shows their average, and one on another of the host's sites may differ.", "approximate_point_group": "C1", "shells": [{"nucleus": "¹⁰⁷Ag", "count": 1, "role": "the defect's own and the one with the most spin in HSE06", "place_Å": "-1.73 -0.01 0.07", "neighbours": "4 O at 2.10 to 2.40 Å", "spin_on_each_atom": {"HSE06": 0.422, "DD-PBE0": 0.418, "r²SCAN": 0.347, "PBEsol": 0.311, "PBEsol on the mesh": 0.325}, "spin_in_its_sphere_in_HSE06": {"s": -0.006, "p": 0.006, "d": 0.404}, "isotropic_a_MHz": {"HSE06": 111, "DD-PBE0": 106, "r²SCAN": 75.5, "PBEsol": 37.2, "PBEsol on the mesh": 38.8}, "core's_part_of_a_in_HSE06_MHz": 15.8, "axial_b_MHz": {"HSE06": 27.5, "DD-PBE0": 27.2, "r²SCAN": 21.7, "PBEsol": 20.0, "PBEsol on the mesh": 20.9}, "principal_values_in_HSE06_MHz": [166, 93.8, 72.6], "axis_of_b_in_HSE06": "0.81 -0.28 -0.51"}, {"nucleus": "²⁷Al", "count": 1, "role": "the defect's own", "place_Å": "1.73 0.01 -0.07", "from_the_nearest_atom_with_the_most_spin_Å": 3.46, "neighbours": "4 O at 1.75 to 1.79 Å", "spin_on_each_atom": {"HSE06": 0.0, "DD-PBE0": 0.0, "r²SCAN": 0.0, "PBEsol": 0.0, "PBEsol on the mesh": 0.0}, "isotropic_a_MHz": {"HSE06": -0.01, "DD-PBE0": -0.01, "r²SCAN": -0.23, "PBEsol": -0.19, "PBEsol on the mesh": 0.0}, "axial_b_MHz": {"HSE06": 0.3, "DD-PBE0": 0.3, "r²SCAN": 0.26, "PBEsol": 0.24, "PBEsol on the mesh": 0.24}, "principal_values_in_HSE06_MHz": [0.59, -0.35, -0.29], "axis_of_b_in_HSE06": "0.99 -0.10 -0.03", "quadrupole_coupling_eQVzz/h_MHz": {"HSE06": -3.15, "DD-PBE0": -3.14, "r²SCAN": -3.1, "PBEsol": -3.13, "PBEsol on the mesh": -3.11}, "η_in_HSE06": 0.5}, {"nucleus": "¹⁷O", "count": 1, "place_Å": "-1.57 1.95 -0.71", "from_the_nearest_atom_with_the_most_spin_Å": 2.12, "neighbours": "3 Zn at 1.97 to 1.99 Å and 1 Ag at 2.12 Å", "spin_on_each_atom": {"HSE06": 0.268, "DD-PBE0": 0.265, "r²SCAN": 0.228, "PBEsol": 0.198, "PBEsol on the mesh": 0.206}, "spin_in_its_sphere_in_HSE06": {"s": 0.008, "p": 0.234}, "isotropic_a_MHz": {"HSE06": -50.5, "DD-PBE0": -48.5, "r²SCAN": -52.5, "PBEsol": -28.1, "PBEsol on the mesh": -28.3}, "core's_part_of_a_in_HSE06_MHz": 38.4, "axial_b_MHz": {"HSE06": -44.4, "DD-PBE0": -43.9, "r²SCAN": -37.5, "PBEsol": -31.4, "PBEsol on the mesh": -32.7}, "principal_values_in_HSE06_MHz": [-139, -6.23, -6.11], "axis_of_b_in_HSE06": "0.14 0.93 -0.35", "quadrupole_coupling_eQVzz/h_MHz": {"HSE06": -4.78, "DD-PBE0": -4.7, "r²SCAN": -3.65, "PBEsol": -3.06, "PBEsol on the mesh": -3.21}, "η_in_HSE06": 0.05}, {"nucleus": "¹⁷O", "count": 1, "place_Å": "-3.34 -0.98 -0.86", "from_the_nearest_atom_with_the_most_spin_Å": 2.1, "neighbours": "3 Zn at 1.95 to 1.97 Å and 1 Ag at 2.10 Å", "spin_on_each_atom": {"HSE06": 0.145, "DD-PBE0": 0.145, "r²SCAN": 0.142, "PBEsol": 0.128, "PBEsol on the mesh": 0.131}, "spin_in_its_sphere_in_HSE06": {"s": 0.004, "p": 0.127}, "isotropic_a_MHz": {"HSE06": -21.7, "DD-PBE0": -20.6, "r²SCAN": -25.8, "PBEsol": -10.8, "PBEsol on the mesh": -11.3}, "core's_part_of_a_in_HSE06_MHz": 21.0, "axial_b_MHz": {"HSE06": -24.5, "DD-PBE0": -24.5, "r²SCAN": -23.5, "PBEsol": -20.5, "PBEsol on the mesh": -20.8}, "principal_values_in_HSE06_MHz": [-70.6, 2.85, 2.72], "axis_of_b_in_HSE06": "0.66 0.75 -0.04", "quadrupole_coupling_eQVzz/h_MHz": {"HSE06": -2.28, "DD-PBE0": -2.28, "r²SCAN": -2.1, "PBEsol": -1.81, "PBEsol on the mesh": -1.85}, "η_in_HSE06": 0.16}, {"nucleus": "¹⁷O", "count": 1, "place_Å": "-1.47 0.08 2.18", "from_the_nearest_atom_with_the_most_spin_Å": 2.13, "neighbours": "3 Zn at 1.94 to 1.99 Å and 1 Ag at 2.13 Å", "spin_on_each_atom": {"HSE06": 0.097, "DD-PBE0": 0.098, "r²SCAN": 0.1, "PBEsol": 0.094, "PBEsol on the mesh": 0.101}, "spin_in_its_sphere_in_HSE06": {"s": 0.002, "p": 0.085}, "isotropic_a_MHz": {"HSE06": -13.5, "DD-PBE0": -12.8, "r²SCAN": -17.2, "PBEsol": -6.85, "PBEsol on the mesh": -7.57}, "core's_part_of_a_in_HSE06_MHz": 14.1, "axial_b_MHz": {"HSE06": -16.8, "DD-PBE0": -16.9, "r²SCAN": -16.9, "PBEsol": -15.2, "PBEsol on the mesh": -16.0}, "principal_values_in_HSE06_MHz": [-47.2, 3.59, 3.17], "axis_of_b_in_HSE06": "-0.28 -0.53 0.80", "quadrupole_coupling_eQVzz/h_MHz": {"HSE06": -1.34, "DD-PBE0": -1.36, "r²SCAN": -1.46, "PBEsol": -1.34, "PBEsol on the mesh": -1.34}, "η_in_HSE06": 0.38}, {"nucleus": "⁶⁷Zn", "count": 1, "place_Å": "0.08 2.81 -0.05", "from_the_nearest_atom_with_the_most_spin_Å": 3.35, "neighbours": "4 O at 1.95 to 2.03 Å", "spin_on_each_atom": {"HSE06": 0.004, "DD-PBE0": 0.005, "r²SCAN": 0.008, "PBEsol": 0.01, "PBEsol on the mesh": 0.01}, "spin_in_its_sphere_in_HSE06": {"s": -0.002, "p": -0.001, "d": 0.007}, "isotropic_a_MHz": {"HSE06": -8.1, "DD-PBE0": -7.96, "r²SCAN": -9.2, "PBEsol": -6.33, "PBEsol on the mesh": -6.32}, "axial_b_MHz": {"HSE06": -0.95, "DD-PBE0": -0.99, "r²SCAN": -1.36, "PBEsol": -1.44, "PBEsol on the mesh": -1.45}, "principal_values_in_HSE06_MHz": [-10.0, -7.68, -6.61], "axis_of_b_in_HSE06": "-0.53 0.35 0.77", "quadrupole_coupling_eQVzz/h_MHz": {"HSE06": 6.7, "DD-PBE0": 6.68, "r²SCAN": 6.07, "PBEsol": 5.97, "PBEsol on the mesh": 5.85}, "η_in_HSE06": 0.51}, {"nucleus": "⁶⁷Zn", "count": 1, "place_Å": "-3.18 -2.79 -0.09", "from_the_nearest_atom_with_the_most_spin_Å": 3.15, "neighbours": "4 O at 1.96 to 1.98 Å", "spin_on_each_atom": {"HSE06": 0.008, "DD-PBE0": 0.009, "r²SCAN": 0.013, "PBEsol": 0.016, "PBEsol on the mesh": 0.016}, "spin_in_its_sphere_in_HSE06": {"s": -0.002, "d": 0.009}, "isotropic_a_MHz": {"HSE06": -6.44, "DD-PBE0": -6.31, "r²SCAN": -7.94, "PBEsol": -4.97, "PBEsol on the mesh": -4.28}, "axial_b_MHz": {"HSE06": -1.17, "DD-PBE0": -1.22, "r²SCAN": -1.79, "PBEsol": -1.94, "PBEsol on the mesh": -1.94}, "principal_values_in_HSE06_MHz": [-8.78, -5.7, -4.85], "axis_of_b_in_HSE06": "-0.51 0.25 0.83", "quadrupole_coupling_eQVzz/h_MHz": {"HSE06": -3.64, "DD-PBE0": -3.63, "r²SCAN": -3.26, "PBEsol": -3.24, "PBEsol on the mesh": -3.22}, "η_in_HSE06": 0.92}, {"nucleus": "⁶⁷Zn", "count": 1, "place_Å": "-1.55 1.88 -2.71", "from_the_nearest_atom_with_the_most_spin_Å": 3.36, "neighbours": "4 O at 1.96 to 1.99 Å", "spin_on_each_atom": {"HSE06": 0.003, "DD-PBE0": 0.003, "r²SCAN": 0.006, "PBEsol": 0.009, "PBEsol on the mesh": 0.009}, "spin_in_its_sphere_in_HSE06": {"s": -0.002, "p": -0.001, "d": 0.006}, "isotropic_a_MHz": {"HSE06": -6.45, "DD-PBE0": -6.34, "r²SCAN": -7.34, "PBEsol": -5.2, "PBEsol on the mesh": -5.38}, "axial_b_MHz": {"HSE06": 0.77, "DD-PBE0": 0.8, "r²SCAN": 1.09, "PBEsol": 1.13, "PBEsol on the mesh": 1.16}, "principal_values_in_HSE06_MHz": [-7.57, -6.87, -4.9], "axis_of_b_in_HSE06": "0.02 0.56 0.83", "quadrupole_coupling_eQVzz/h_MHz": {"HSE06": 6.42, "DD-PBE0": 6.4, "r²SCAN": 5.61, "PBEsol": 5.1, "PBEsol on the mesh": 5.32}, "η_in_HSE06": 0.35}], "agreement_between_methods": {"about": "Each is against HSE06. The overlap is 1 − Σ|s − s′|/Σ(|s| + |s′|) over all atoms, and is 1 where their spins are the same. The counts and the mean are over the shells above that have a principal value of 5 MHz or more in HSE06, and the mean is of the changes' sizes, in the principal value whose axis lies nearest to that of HSE06's largest. DD-PBE0 has nearly HSE06's share of exact exchange in this host, so their agreement is little test.", "DD-PBE0": {"overlap_of_the_atoms'_spins": 0.99, "shells_with_the_same_sign_of_a": "7 of 7", "same_strongest_shell": true, "mean_change_in_the_largest_principal_value_percent": 1}, "r²SCAN": {"overlap_of_the_atoms'_spins": 0.88, "shells_with_the_same_sign_of_a": "7 of 7", "same_strongest_shell": false, "mean_change_in_the_largest_principal_value_percent": 17}, "PBEsol": {"overlap_of_the_atoms'_spins": 0.8, "shells_with_the_same_sign_of_a": "7 of 7", "same_strongest_shell": false, "mean_change_in_the_largest_principal_value_percent": 22}}, "host_crystal": {"space_group": "P6_3mc", "primitive_cell_Å": ["3.2354 0.0000 0.0000", "-1.6177 2.8020 0.0000", "0.0000 0.0000 5.2115"], "supercell_matrix": [[2, 4, -1], [1, -3, -1], [-4, -3, -1]], "nearest_image_Å": 12.4}, "run_times": ["a rough start in PBEsol or PBEsol+U, an HSE06 relaxation, and the couplings in HSE06 and then in the three other methods, and in PBEsol on a mesh, in VASP (140 atoms): 6,454 s on 32 vCPUs (Intel Xeon)."]}